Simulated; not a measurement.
{"material": "amorphous SiO₂/largely crystalline HfO₂ with an oxide layer of 50% Nb and 50% P", "family": "dipole layers between amorphous silica and largely crystalline hafnia", "design": {"dopant": "P", "codopant": "Nb", "share": 50}, "added_cations_1e14_per_cm2": {"Nb": 3.63, "P": 3.63}, "method": "Learned potentials made this structure. NEP89 quenched the two films, and PET-MAD relaxed them, and then, with every mass set to 25 u, melted the middle of the stack at 5000 K, held it at 3200 K for 4.5 ps, cooled it to 1400 K in 9 ps and then to 100 K, and relaxed it. r²SCAN at 500 eV (PAW, Γ point, dipole correction) then relaxed it for up to 12 steps, towards 0.12 eV/Å. Atoms tagged 0 stayed where the potentials put them, and those tagged 2 moved as one body. The undoped stacks' and crystalline oxides' values were calculated beforehand in the DFT code, with the same PAW files. A threshold shift is the vacuum step of a blank, which is the same stack with a layer of HfO₂, less this stack's. In trials with P alone, no chain of bonds joined the silica to the hafnia in 3 of 16 cells. The shift of such a cell is that of two separate faces with the oxide between them, and not of a bonded gate stack.", "check_against_measurements": "This method missed its check: for six elements, differences between mean shifts were 0.32 V off, where 0.25 was allowed and predicting no change gives 0.44. That supports a large change's direction, and not its size. The other quantities are unchecked. No measured shift was compared for Nb. No measured shift was compared for P.", "limits": "There is no silicon channel, gate metal or fixed charge, and the layer was put at the interface by hand. The potentials have no explicit long-range electrostatics. PET-MAD's energies favour large dipoles more than r²SCAN's do, so it probably exaggerates differences between layers. The slab's free faces can set its gap. The melt's height is fixed by an assumed volume for each oxide, which the added thickness mostly repeats.", "note": "This is one small glass. Its step scatters from glass to glass by 0.6 to 1.2 V, depending on the layer, so only the mean of many is a prediction. A state's shares are as the DFT code divides it among the atoms, and another division would give other shares.", "zero_of_the_shifts": "The blank only adds HfO₂ to HfO₂, which should shift nothing, yet its vacuum step lies 0.26 ± 0.05 V from that of the stack with no layer, for an unknown cause. So the zero of these shifts is unsure by about that much, and those from the blank were mostly more negative than the measured ones.", "threshold_shift_of_all_cells_V": {"mean": -0.368, "standard_error": 0.099, "cells": 125, "mean_from_the_stack_with_no_layer": -0.098}, "r2SCAN": {"vacuum_step_hafnia_less_silica_eV": -0.238, "slab_gap_eV": 2.206, "highest_filled_state_shares": {"O": 0.93, "Si": 0.0, "Hf": 0.07, "Nb": 0.0, "P": 0.0}, "lowest_empty_state_shares": {"O": 0.3, "Si": 0.0, "Hf": 0.04, "Nb": 0.65, "P": 0.01}, "threshold_shift_V": -1.113, "largest_force_left_eV_per_angstrom": 0.118, "dopants": {"Nb": {"effective_coordination_number": 4.63, "oxygen_bond_angstrom": 1.922, "share_of_its_oxygens_on_Si": 0.0, "share_of_its_oxygens_on_Hf": 0.47}, "P": {"effective_coordination_number": 3.97, "oxygen_bond_angstrom": 1.538, "share_of_its_oxygens_on_Si": 0.12, "share_of_its_oxygens_on_Hf": 0.38}}, "Si_O_Si_bridges": 47, "oxygens_on_one_Si": 2, "O_O_bonds": 0}, "structure_from_the_learned_potentials": {"cell_angstrom": [10.5, 10.5, 30.0], "elements": "O O O O Si O O Si O Si O Si O O O O O Si Si O O Si Si Si O Si O O O Si O O O Si Si O O O Si O Si O O Si O Si O O Si O O O O O Si O O O O O O Si O Si Si O O O Si O O Si O O Hf O O O O O Hf O Hf Hf O O O Hf Hf O Hf Hf O O Hf Hf O O O O O O O O O Hf O O Hf Hf O O O O O O O Hf O O O Hf Hf Hf O Hf Hf O O O Hf O O O Hf O O O Hf O Hf O Hf O O Nb O P O O O O O O P Nb O O Nb O O O O O O O Nb P P O O O", "tags": "1110101011001110101010100111111101010000011100000000000110011100111100011122121222121121222221111111221212212122121121211121112222122112211121221111111111111111111111111111", "positions_angstrom": [[2.606, 6.041, 11.531], [7.665, 8.217, 9.725], [9.752, 2.336, 12.062], [5.884, 2.443, 5.534], [0.645, 1.718, 11.51], [0.564, 1.267, 5.449], [7.012, 2.17, 11.95], [8.22, 1.629, 8.334], [8.894, 6.015, 9.324], [3.713, 5.452, 10.497], [4.979, 0.571, 7.3], [3.121, 4.092, 7.717], [6.372, 8.298, 12.015], [0.436, 9.348, 9.776], [0.752, 7.949, 11.98], [8.508, 2.124, 5.295], [8.974, 9.299, 11.681], [9.2, 8.319, 5.912], [1.473, 8.34, 9.02], [8.0, 7.351, 5.306], [5.75, 0.676, 10.082], [5.835, 0.018, 8.553], [7.855, 8.173, 11.325], [1.862, 1.843, 8.812], [3.276, 1.653, 5.666], [4.354, 7.864, 9.059], [8.47, 1.948, 9.855], [3.152, 4.975, 9.063], [0.042, 5.393, 11.395], [1.135, 6.57, 11.186], [8.194, 4.242, 11.12], [1.087, 6.879, 9.596], [7.012, 6.582, 7.583], [9.017, 5.575, 10.876], [3.934, 6.487, 6.204], [2.999, 8.644, 9.513], [9.583, 1.3, 7.531], [5.411, 6.386, 5.51], [4.66, 1.943, 6.484], [0.157, 7.94, 5.262], [6.974, 6.236, 5.981], [0.711, 0.17, 12.018], [3.181, 1.993, 9.766], [8.374, 2.667, 11.279], [1.915, 0.639, 7.72], [9.534, 1.0, 5.928], [1.792, 3.168, 7.849], [2.84, 7.321, 5.345], [8.152, 7.243, 8.543], [7.395, 0.229, 8.146], [2.162, 9.77, 5.459], [4.149, 7.168, 7.646], [7.429, 4.682, 5.663], [3.195, 5.057, 6.429], [1.643, 8.293, 5.842], [4.393, 1.674, 12.082], [4.733, 6.69, 10.151], [9.048, 9.944, 5.661], [7.467, 2.858, 7.576], [8.37, 6.733, 11.803], [4.17, 4.065, 11.208], [5.832, 1.126, 11.643], [4.41, 3.12, 7.573], [1.981, 0.748, 6.075], [3.398, 2.624, 11.26], [0.652, 1.742, 9.877], [5.462, 8.986, 8.798], [0.312, 5.22, 16.064], [7.337, 3.072, 5.968], [9.196, 7.953, 7.515], [1.437, 8.235, 7.439], [0.094, 9.321, 11.381], [2.514, 3.275, 19.018], [0.298, 5.71, 20.809], [2.187, 0.522, 24.31], [0.435, 6.921, 24.734], [8.948, 6.586, 19.218], [2.19, 9.769, 22.725], [0.521, 0.694, 20.878], [5.688, 9.776, 22.722], [9.186, 0.524, 24.308], [5.688, 7.249, 22.923], [9.505, 10.105, 20.687], [5.687, 0.526, 24.306], [8.947, 9.806, 15.84], [6.928, 6.666, 16.323], [5.687, 1.999, 22.916], [5.005, 5.906, 16.654], [7.438, 8.363, 23.206], [7.438, 4.481, 24.679], [5.687, 5.776, 24.311], [0.439, 3.109, 23.208], [3.938, 4.48, 24.682], [0.897, 3.208, 21.084], [3.775, 7.458, 19.388], [2.206, 1.648, 20.544], [4.934, 9.269, 18.842], [2.11, 6.203, 19.2], [1.86, 9.606, 16.679], [7.096, 5.889, 20.667], [0.437, 4.479, 24.679], [9.188, 7.244, 22.913], [7.737, 8.738, 17.684], [7.44, 6.923, 24.732], [7.339, 8.836, 20.842], [7.438, 3.113, 23.205], [2.187, 7.242, 22.919], [0.034, 8.431, 20.943], [3.936, 8.361, 23.209], [8.904, 4.878, 20.601], [7.438, 9.731, 24.68], [0.436, 9.728, 24.676], [7.496, 3.409, 21.067], [2.187, 1.992, 22.918], [5.56, 1.185, 19.377], [3.71, 0.628, 21.2], [3.935, 6.922, 24.738], [7.188, 7.508, 19.349], [9.188, 1.995, 22.918], [4.148, 8.44, 21.082], [9.751, 4.021, 18.814], [2.215, 4.753, 20.644], [3.937, 3.112, 23.207], [4.922, 0.45, 17.692], [4.356, 8.925, 13.506], [0.395, 7.212, 19.4], [2.187, 5.772, 24.311], [5.687, 4.527, 22.724], [3.937, 1.672, 24.734], [3.939, 9.73, 24.683], [5.64, 4.367, 20.564], [7.436, 1.673, 24.731], [9.185, 9.772, 22.722], [1.981, 8.696, 19.056], [5.283, 10.175, 20.691], [9.188, 4.522, 22.721], [0.437, 1.67, 24.737], [5.656, 4.224, 15.774], [6.64, 3.181, 16.987], [8.421, 3.833, 16.391], [9.187, 5.775, 24.305], [5.521, 6.713, 18.559], [0.438, 8.358, 23.205], [2.19, 4.521, 22.726], [3.388, 4.678, 17.158], [3.363, 8.312, 15.608], [1.528, 7.298, 15.163], [2.88, 3.294, 17.498], [6.186, 0.035, 12.816], [1.938, 2.586, 11.989], [6.813, 1.066, 16.945], [6.085, 4.058, 18.604], [9.503, 7.145, 15.16], [0.182, 7.35, 17.322], [5.806, 9.096, 13.244], [8.64, 0.253, 17.453], [4.474, 9.722, 16.079], [2.272, 0.611, 18.643], [10.124, 3.632, 17.104], [6.774, 8.735, 14.412], [8.307, 0.424, 19.295], [10.472, 9.902, 18.42], [3.508, 7.44, 17.228], [3.985, 2.245, 17.182], [9.697, 1.73, 17.067], [1.559, 2.984, 16.778], [7.954, 8.096, 15.812], [1.524, 9.859, 18.129], [0.331, 6.763, 15.934], [4.424, 6.887, 15.03], [4.111, 5.749, 20.569], [3.836, 3.295, 21.117]]}, "structure_after_r2SCAN": {"cell_angstrom": [10.5, 10.5, 30.0], "elements": "O O O O Si O O Si O Si O Si O O O O O Si Si O O Si Si Si O Si O O O Si O O O Si Si O O O Si O Si O O Si O Si O O Si O O O O O Si O O O O O O Si O Si Si O O O Si O O Si O O Hf O O O O O Hf O Hf Hf O O O Hf Hf O Hf Hf O O Hf Hf O O O O O O O O O Hf O O Hf Hf O O O O O O O Hf O O O Hf Hf Hf O Hf Hf O O O Hf O O O Hf O O O Hf O Hf O Hf O O Nb O P O O O O O O P Nb O O Nb O O O O O O O Nb P P O O O", "tags": "1110101011001110101010100111111101010000011100000000000110011100111100011122121222121121222221111111221212212122121121211121112222122112211121221111111111111111111111111111", "positions_angstrom": [[2.561, 6.034, 11.508], [7.723, 8.3, 9.65], [9.746, 2.365, 12.044], [5.884, 2.443, 5.534], [0.641, 1.757, 11.498], [0.564, 1.267, 5.449], [7.022, 2.113, 11.974], [8.22, 1.629, 8.334], [8.834, 6.008, 9.36], [3.689, 5.457, 10.495], [4.979, 0.571, 7.3], [3.121, 4.092, 7.717], [6.329, 8.457, 11.742], [0.444, 9.386, 9.751], [0.747, 7.993, 11.947], [8.508, 2.124, 5.295], [8.986, 9.366, 11.638], [9.2, 8.319, 5.912], [1.459, 8.341, 9.021], [8.0, 7.351, 5.306], [5.754, 0.66, 10.096], [5.835, 0.018, 8.553], [7.865, 8.26, 11.246], [1.862, 1.843, 8.812], [3.276, 1.653, 5.666], [4.346, 7.862, 9.065], [8.45, 2.013, 9.844], [3.128, 4.98, 9.057], [-0.021, 5.445, 11.432], [1.095, 6.589, 11.187], [8.136, 4.269, 11.202], [1.034, 6.889, 9.591], [7.012, 6.582, 7.583], [8.948, 5.608, 10.929], [3.934, 6.487, 6.204], [2.985, 8.626, 9.52], [9.583, 1.3, 7.531], [5.411, 6.386, 5.51], [4.66, 1.943, 6.484], [0.157, 7.94, 5.262], [6.974, 6.236, 5.981], [0.734, 0.211, 11.999], [3.177, 1.984, 9.766], [8.348, 2.688, 11.294], [1.915, 0.639, 7.72], [9.534, 1.0, 5.928], [1.792, 3.168, 7.849], [2.84, 7.321, 5.345], [8.152, 7.243, 8.543], [7.395, 0.229, 8.146], [2.162, 9.77, 5.459], [4.149, 7.168, 7.646], [7.429, 4.682, 5.663], [3.195, 5.057, 6.429], [1.643, 8.293, 5.842], [4.378, 1.68, 12.075], [4.719, 6.682, 10.146], [9.048, 9.944, 5.661], [7.467, 2.858, 7.576], [8.301, 6.816, 11.792], [4.168, 4.072, 11.188], [5.813, 1.099, 11.67], [4.41, 3.12, 7.573], [1.981, 0.748, 6.075], [3.395, 2.638, 11.257], [0.642, 1.772, 9.864], [5.449, 8.986, 8.788], [0.536, 4.924, 15.681], [7.337, 3.072, 5.968], [9.196, 7.953, 7.515], [1.437, 8.235, 7.439], [0.106, 9.37, 11.358], [2.71, 2.961, 18.631], [0.543, 5.385, 20.452], [2.433, 0.184, 23.928], [0.681, 6.583, 24.353], [9.198, 6.245, 18.862], [2.437, 9.431, 22.344], [0.753, 0.378, 20.499], [5.934, 9.438, 22.341], [9.432, 0.185, 23.926], [5.934, 6.911, 22.542], [9.746, 9.786, 20.308], [5.933, 0.188, 23.925], [9.067, 9.537, 15.419], [7.112, 6.35, 15.862], [5.933, 1.661, 22.535], [5.195, 5.59, 16.242], [7.685, 8.025, 22.824], [7.684, 4.142, 24.298], [5.933, 5.437, 23.929], [0.685, 2.77, 22.826], [4.185, 4.142, 24.301], [1.129, 2.882, 20.707], [4.03, 7.124, 19.006], [2.451, 1.312, 20.179], [5.113, 8.978, 18.477], [2.355, 5.888, 18.85], [2.048, 9.273, 16.303], [7.328, 5.513, 20.283], [0.684, 4.14, 24.298], [9.434, 6.906, 22.532], [8.005, 8.362, 17.317], [7.687, 6.585, 24.351], [7.587, 8.493, 20.475], [7.684, 2.775, 22.824], [2.434, 6.903, 22.538], [0.272, 8.116, 20.563], [4.182, 8.023, 22.828], [9.165, 4.531, 20.23], [7.684, 9.392, 24.299], [0.682, 9.39, 24.295], [7.758, 3.057, 20.68], [2.434, 1.653, 22.537], [5.784, 0.893, 19.042], [3.941, 0.266, 20.822], [4.182, 6.583, 24.356], [7.435, 7.131, 19.022], [9.435, 1.656, 22.537], [4.414, 8.079, 20.708], [10.019, 3.733, 18.408], [2.46, 4.424, 20.27], [4.183, 2.774, 22.826], [5.076, 0.172, 17.377], [4.355, 8.732, 13.289], [0.637, 6.878, 19.046], [2.433, 5.434, 23.93], [5.933, 4.189, 22.343], [4.183, 1.333, 24.352], [4.185, 9.392, 24.302], [5.885, 3.961, 20.169], [7.682, 1.335, 24.35], [9.431, 9.434, 22.341], [2.21, 8.372, 18.687], [5.525, 9.839, 20.32], [9.434, 4.183, 22.34], [0.684, 1.332, 24.356], [5.849, 3.899, 15.381], [6.875, 2.873, 16.567], [8.646, 3.574, 15.973], [9.433, 5.436, 23.924], [5.777, 6.42, 18.139], [0.684, 8.02, 22.824], [2.436, 4.182, 22.345], [3.565, 4.381, 16.767], [3.538, 8.026, 15.278], [1.72, 6.998, 14.784], [3.069, 2.996, 17.111], [6.088, 0.028, 12.888], [1.929, 2.632, 11.97], [7.001, 0.756, 16.594], [6.357, 3.747, 18.191], [9.708, 6.854, 14.81], [0.414, 7.034, 16.966], [5.807, 9.015, 13.112], [8.807, -0.058, 17.077], [4.668, 9.41, 15.792], [2.552, 0.27, 18.251], [10.338, 3.329, 16.693], [6.819, 8.513, 14.15], [8.498, 0.063, 18.92], [10.712, 9.61, 18.048], [3.709, 7.11, 16.872], [4.186, 1.962, 16.808], [9.844, 1.43, 16.726], [1.761, 2.65, 16.374], [8.144, 7.792, 15.462], [1.752, 9.531, 17.764], [0.537, 6.465, 15.57], [4.585, 6.583, 14.647], [4.387, 5.367, 20.127], [4.066, 2.931, 20.731]]}, "run_times": ["melt and quench of 2 cells with the learned potential PET-MAD, 64 runs (172 atoms): 2,159 to 6,848 s each on 4 vCPUs (AMD EPYC, Intel Xeon).", "r²SCAN relaxation, 127 runs (172 atoms): 137 to 785 s each on 16 vCPUs (AMD EPYC, Intel Xeon).", "HSE06 single point, 4 runs (172 atoms): 536 to 922 s each on 16 vCPUs (AMD EPYC, Intel Xeon)."]}